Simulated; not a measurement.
{"formula": "ZrTiO4", "space_group": "P2/c", "property": "point defect", "of": {"defect": "interstitial Ti"}, "method": {"name": "DD-RSH-CAM supercell at one k-point, with the atoms held where r²SCAN left them after a search in PBEsol, and corrected for its size", "program": "Our DFT code for the hybrid's energies, with VASP 6.6.1 for the search and the defect's orbitals, our DFT code for the band gap and the permittivities, and pydefect 0.10.1 for the correction", "known_error": "This sort of defect wasn't checked systematically, but donors' levels deeper than 0.1 eV were 0.4 eV from measured ones on average, and anion vacancies' 0.2 eV. Those checks against measurement, and any on this hybrid's levels in the notes, took its energies from VASP, and weren't repeated with our DFT code's, which are used here."}, "notes": ["Charges from +4 to 0 were calculated, in a supercell of 96 atoms whose images lie 10.4 Å apart. There, at one mean-value k-point, away from Γ, VASP relaxed 15 defect structures with PBEsol, and then, with r²SCAN, the best at each charge that the defect held. A relaxation stops, often at its first step in the second functional, once it is predicted to gain under 4 meV more in the first or 8 meV in the second, and that gain is counted. One that runs out of steps may have up to 50 meV left. The size correction (after Kumagai and Oba) uses a static permittivity of 20 to 43 by axis.", "Each charge's spin was chosen at a k-point that splits degenerate levels, and in PBEsol unless another came close there, so a higher one may be the true one. Only its likeliest places were calculated, so a lower one may have been missed. Only the nearest neighbours are listed, so longer bonds may be left out.", "The remaining notes are on the crystal's structure and ground state.", "In a wide-gap oxide of Ti, V, Nb, Ta, Mo or W, the gap in r²SCAN is typically 0 to 15% below the measured edge of absorption, by our tests."], "caution": "Some of these results are doubtful; see the notes after them.", "structure": {"cell": {"a": 4.901, "b": 5.186, "c": 5.047, "beta": 97.34}, "sites": [["Zr", "2e", 0, 0.237, 0.25], ["Ti", "2f", 0.5, 0.6948, 0.25], ["O", "4g", 0.239, 0.0776, 0.5915], ["O", "4g", 0.2558, 0.4355, 0.9941]], "relaxed_in": "r²SCAN", "starting_structure": "a calculated one from the Alexandria database"}, "values": {"host_band_gap_eV": 5.63, "stable_charges": [4, 3, 2, 0], "further_charges_may_be_stable": true, "transition_levels": [{"charges": "+4/+3", "above_valence_band_eV": 3.74, "below_conduction_band_eV": 1.89}, {"charges": "+3/+2", "above_valence_band_eV": 4.21, "below_conduction_band_eV": 1.42}, {"charges": "+2/0", "above_valence_band_eV": 4.91, "below_conduction_band_eV": 0.72}]}, "ground_state": {"method": "r²SCAN", "program": "our DFT code", "energy_above_hull_meV_per_atom": 5, "magnetic_order": "none"}, "notes_on_the_results": {"notes": ["VASP then ran DD-RSH-CAM on five of the defect's structures and on the perfect cell, with the atoms held. Those are the states that were stable in r²SCAN or might become so, with any other spin that lay lowest in PBEsol but that neither of the two could hold, and the hybrid hasn't tested any other charge. The valence-band top is the perfect cell's highest level, moved by r²SCAN's step from its k-point to the true top, and the gap of 5.6 eV is DD-RSH-CAM's by our DFT code. DD-RSH-CAM's share of exact exchange falls from 100% at short range to 18% at long range, which is the inverse of the crystal's electronic permittivity, and is half way between at 0.3 Å. Where a band edge is made of d levels whose shell isn't full, DD-RSH-CAM's gap can be far too wide: by 1 to 3 eV in the monoxides from MnO to NiO (Liu et al., 2020, J. Phys.: Condens. Matter 32, 015502). In our tests it is 0.7 eV too wide in TiO₂, whose shell is empty, and in LiCoO₂, whose cobalt has no moment, it is 6.5 eV where HSE06 gives 4.2. Our DFT code then ran each of VASP's DD-RSH-CAM supercells again, with its own PAW files, starting from VASP's spins, and sought no other spin. The hybrid's energies and forces, the potentials for its size corrections and the perfect cell's levels are all our DFT code's. VASP's runs give only the shapes and heights of the defect's orbitals, which decide whether a state counts, and the atoms' shares of the spin.", "As the Fermi level rises through the gap, the defect's charge goes from +4 to +3, then +2, then 0. (+4/+3) lies 3.74 eV above the valence-band top and 1.89 eV below the conduction-band bottom. (+3/+2) lies 4.21 eV above the valence-band top and 1.42 eV below the conduction-band bottom. (+2/0) lies 4.91 eV above the valence-band top and 0.72 eV below the conduction-band bottom. It takes more than one electron at once, but there the charge +1 lies 0.00 eV higher, so near that a negative U isn't shown. No negative state was found to be stable in the gap.", "Counting from the valence-band top, the study from r²SCAN's energies, in HSE06's gap of 4.7 eV, has (+4/+3) at 3.21 eV; (+3/+2) at 3.43 eV; (+2/+1) at 3.64 eV; (+1/0) at 3.88 eV. That puts (+4/+3) 1.54 eV, (+3/+2) 1.32 eV, (+2/+1) 1.10 eV and (+1/0) 0.87 eV below HSE06's conduction-band bottom. That study's figures are by VASP.", "At a charge of +4, it has 6 O at 1.83 to 1.99 Å. At a charge of +3, with one unpaired electron and 75% of the atoms' spin on one Ti, it has 6 O at 1.88 to 2.05 Å. At a charge of +2, with two unpaired electrons and 76% of the atoms' spin on two Ti, it has 6 O at 1.90 to 2.11 Å. At a charge of 0, it has 7 O at 2.08 to 2.36 Å.", "At a charge of +2, DD-RSH-CAM leaves a force of 1.0 eV/Å, net of any in the perfect cell, on an atom, so that state might gain up to some tenths of an eV by relaxing.", "Where Ti has a partly filled d or f shell, its levels are less sure, since its structures and spins come from semilocal functionals, and a hybrid too can misplace such a shell. No run was made at a negative charge, since the search stops where PBEsol shows no level of the defect's own for more electrons, so such a state isn't ruled out.", "In r²SCAN another spin lay about as low at a charge of +2. The hybrid may not have been run with that spin, so such a charge may be more stable than it seems here."]}, "run_times": {"this_property": ["Our DFT code, r²SCAN DFPT permittivity and Born charges with their ground state (12 atoms, 90 k-points, further k-points of its own for the field's response): 7 s on 16 vCPUs (AMD EPYC).", "Our DFT code, RPA@r²SCAN dielectric matrix at one q-point with its ground state (12 atoms, 4 k-points, 1,142 empty bands, 150 eV screening cutoff): 14 s on 16 vCPUs (AMD EPYC).", "Our DFT code, DD-RSH-CAM single point (12 atoms, 40 k-points): 31 s on 16 vCPUs (AMD EPYC).", "Our DFT code, DD-RSH-CAM's screened stand-in single point with band energies (12 atoms, 40 k-points, bands at 6 k-points): 56 s on 16 vCPUs (AMD EPYC).", "Our DFT code, r²SCAN single point (12 atoms, 90 k-points): 8 s on 4 vCPUs (AMD EPYC).", "Our DFT code, HSE06 single point with band energies (12 atoms, 40 k-points, bands at 6 k-points): 50 s on 16 vCPUs (AMD EPYC).", "Our DFT code, r²SCAN single point with band energies (12 atoms, 160 k-points, bands at 4 k-points): 12 s on 4 vCPUs (AMD EPYC).", "Our DFT code, r²SCAN DFPT Γ-point phonons, permittivity and Born charges with their ground state (12 atoms, 90 k-points, further k-points of its own for the field's response): 20 s on 16 vCPUs (AMD EPYC).", "pydefect, finite-size charge corrections, 26 runs: 2 to 4 s each on 4 vCPUs, summing to 82 s.", "Our DFT code, DD-RSH-CAM single point of a supercell, 6 runs (1 k-point): from 4.6 min (96 atoms) to 49 min (97 atoms, spin-polarised) on 4 vCPUs, summing to 2.2 h.", "Its runs, timed or not, include those on the perfect crystal, and the semilocal search for the defect's structures."]}}